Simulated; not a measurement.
{"formula": "Nb2Ni3Ir3", "space_group": "Pmmm", "property": "Bader charges", "method": {"name": "r²SCAN, with Bader's analysis of the density", "program": "our DFT code", "known_error": "In our tests on over 100 crystals, our DFT code's and VASP's mean charges of an element differed by 0.01 e in the median, and by about 0.3 e at most, in perchlorates, where our DFT code's match a calculation with all the electrons."}, "notes": ["Sites are numbered by element in the order of the structure's list, and are given only where an element's atoms differ by 0.05 e or more.", "A Bader charge is not an oxidation state: in a salt it's usually smaller, and in an alloy it also counts how the atoms share the space.", "Our own script averages the atoms' charges, and gives any maximum of the density on a bond between two like atoms of a non-metal or metalloid to those atoms.", "Electrons between the atoms, as in an electride, count as an atom's unless the density has a maximum there.", "The values leave out spin–orbit coupling."], "structure": {"cell": {"a": 3.717, "b": 3.822, "c": 7.638}, "sites": [["Nb", "2q", 0, 0, 0.2452], ["Ni", "1b", 0.5, 0, 0], ["Ni", "1e", 0, 0.5, 0], ["Ni", "1g", 0, 0.5, 0.5], ["Ir", "1d", 0.5, 0, 0.5], ["Ir", "2t", 0.5, 0.5, 0.2415]], "relaxed_in": "r²SCAN", "starting_structure": "a calculated one from the Alexandria database"}, "values": {"mean_charges_e": {"Nb": 1.51, "Ni": -0.13, "Ir": -0.88}, "charges_of_unlike_sites_e": {"Ni1": -0.21, "Ni2": -0.17, "Ni3": -0.02, "Ir1": -0.79, "Ir2": -0.92}, "mean_basin_volumes_Å3": {"Nb": 11.6, "Ni": 11.2, "Ir": 17.2}}, "ground_state": {"method": "r²SCAN", "program": "our DFT code", "energy_above_hull_meV_per_atom": 46, "magnetic_order": "none"}, "run_times": {"this_property": ["Our DFT code, r²SCAN single point with Bader charges (8 atoms, 800 k-points): 45 s on 4 vCPUs (AMD EPYC)."]}}